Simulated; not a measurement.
{"formula": "Zr5Sb3O", "space_group": "P6_3/mcm", "property": "optical response and colour of a metal", "method": {"name": "r²SCAN", "program": "dft", "known_error": "In our tests on 21 metals, its reflectance near 633 nm missed the measured one by 4 percentage points in the median, but by 19 to 28 in copper, TiN and AuAl₂, and in an earlier test by 38 in VN."}, "notes": ["The spectrum is that of independent particles, without local fields or spin–orbit coupling. The free electrons' damping isn't calculated, but taken as 0.1 eV. The transitions between bands are smeared by 0.1 eV, and their lifetimes, which would smooth peaks and dips, are left out.", "A reflectance is a flat surface's at normal incidence, and the colour is that of its mirror reflection in daylight. They and ε are means over polarisations. The film is free-standing and has that mean ε, and the sunlight is AM1.5G. The sphere is far smaller than the wavelength, and a value for a range is a mean over photon energy.", "The lowest plasmon is taken as the first energy at which ε₁ rises through zero with an ε₂ under 2, or under 5 if that zero is sharp. The strongest peak of energy loss can lie far higher. Over 8 eV ε₁ often grazes zero, so the plasmon can be many eV wide, and another zero could have counted. Its energy hasn't been tested against measurement."], "values": {"unscreened_plasma_energy_of_free_electrons_eV": 2.44, "least_unscreened_plasma_energy_over_polarisations_eV": 1.81, "polarisation_of_plasmon_and_onset": "along c", "lowest_plasmon_eV": 17.21, "interband_onset_eV": null, "reflectance_percent": {"450 nm": 44, "550 nm": 48, "633 nm": 58, "650 nm": 59}, "permittivity_at_633_nm": {"ε1": -4.3, "ε2": 18}, "interband_ε2": {"0.5 eV": 64, "0.75 eV": 44, "1 eV": 40, "1.25 eV": 34, "1.5 eV": 32, "2 eV": 18, "3 eV": 12, "5 eV": 11}, "plasmonic_quality_−ε1/ε2_at_633_nm": 0.23, "colour_CIELAB": {"L*": 76, "a*": 6, "b*": 6, "C*": 8}, "sunlight_absorbed_by_an_opaque_piece_percent": 43, "daylight_through_a_10_nm_film_percent": 30, "width_of_hyperbolic_range_eV": 0.0, "absorption_of_a_small_sphere_in_water_um2_per_um3": {"400 to 700 nm": 17, "700 to 1350 nm": 4.5}, "mean_interband_ε2_from_800_to_2500_nm": 40}, "structure": {"cell": {"a": 8.378, "c": 5.81}, "sites": [["Zr", "4d", "1/3", "2/3", 0], ["Zr", "6g", 0.229, 0, 0.25], ["Sb", "6g", 0.6003, 0, 0.25], ["O", "2b", 0, 0, 0]], "relaxed_in": "r²SCAN", "starting_structure": "a calculated one from the Materials Project"}, "ground_state": {"method": "r²SCAN", "program": "dft", "energy_above_hull_meV_per_atom": 83, "magnetic_order": "none"}, "notes_on_the_results": {"notes": ["The free electrons' plasma energy is 2.44 eV (1.8 across c and 3.4 along c). The plasmon is given for light polarised along c, where the crystal conducts best. That polarisation's ε₁ first rises through zero at 1.14 eV, but with an ε₂ of 30 that is too damped to count as a plasmon. The lowest zero that is sharp, or has little loss, is the plasmon at 17.21 eV.", "For light polarised along c, the ε₂ of the transitions between bands is already over 1 at 0.3 eV, the lowest energy that is looked at, so no onset is given. A clear window, in which it stays under 1 just above the plasmon, is looked for only where the plasmon lies under 5 eV.", "At 633 nm, depending on the polarisation, it reflects 58% across c and 56% along c, a contrast of 2 points.", "The absorption of a small sphere of it in water has no strong, clear peak between 0.5 and 5 eV, but rises to 40 μm² per μm³ by 5 eV. The sphere's plasmon needs ε₁ near −3.5 and a small ε₂.", "From 3.82 eV to 5.47 eV, ε₁ is negative for one polarisation and positive for another, and that is the widest of several such stretches. But to count as hyperbolic it has to be larger in size than ε₂ in both, and no such range is 0.05 eV wide. Within that stretch it comes nearest at 5.04 eV, where ε is 2.6 + 11i across c and −2.7 + 11i along c."]}, "run_times": {"this_property": ["r²SCAN single point with independent-particle optics (18 atoms, 216 k-points, 265 bands, k·p interpolation between the k-points): 4.8 min on 4 vCPUs (Intel Xeon)."]}}